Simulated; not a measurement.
{"formula": "Sr2PdIn7", "space_group": "P-4m2", "property": "electric field gradients and quadrupole couplings", "method": {"name": "r²SCAN", "program": "our DFT code", "known_error": "In our tests on 74 crystals, 83 quadrupole couplings of various elements lay typically 10% from the measured ones, and within 25% four times in five, though small ones can be far off."}, "notes": ["The gradients are for atoms at rest. Vzz is the tensor's principal value of largest size. A coupling is the size of eQVzz/h, for the isotope's tabulated quadrupole moment Q (Stone, IAEA, INDC(NDS)-0833, 2021). A site's number counts its element's sites in the structure's order.", "Spin–orbit coupling is left out, which can move the gradients at and beside In. In our tests it moved some heavy elements' by next to nothing, and Bi's in Bi₂Se₃ by over half.", "The gradient at Pd is what is left of large parts that cancel. In our repeats of gradients over 0.3 × 10²¹ V/m² that passed our other checks, our DFT code's and VASP's sizes differed by over a quarter at 3 of 36 sites of Pd and 12 of 55 of Pt."], "caution": "Some of these results are doubtful; see the notes after them.", "structure": {"cell": {"a": 4.741, "c": 12.175}, "sites": [["Sr", "2g", 0, 0.5, 0.2323], ["Pd", "1a", 0, 0, 0], ["In", "1b", 0.5, 0.5, 0], ["In", "1c", 0.5, 0.5, 0.5], ["In", "1d", 0, 0, 0.5], ["In", "2g", 0, 0.5, 0.6454], ["In", "2g", 0, 0.5, 0.8769]], "relaxed_in": "r²SCAN", "starting_structure": "a calculated one from the Alexandria database"}, "values": {"sites": {"Sr": {"Vzz_1e21_V_per_m2": -1.95, "asymmetry": 0.59, "isotope": "87Sr", "quadrupole_coupling_size_MHz": 14.4, "highest_NQR_line_MHz": 2.33}, "Pd": {"Vzz_1e21_V_per_m2": -1.29, "asymmetry": 0.0, "isotope": "105Pd", "quadrupole_coupling_size_MHz": 20.6, "highest_NQR_line_MHz": 6.18}, "In1": {"Vzz_1e21_V_per_m2": -6.61, "asymmetry": 0.0, "Vzz_axis": "along c", "isotope": "115In", "quadrupole_coupling_size_MHz": 123, "highest_NQR_line_MHz": 20.6}, "In2": {"Vzz_1e21_V_per_m2": -7.43, "asymmetry": 0.0, "Vzz_axis": "along c", "isotope": "115In", "quadrupole_coupling_size_MHz": 139, "highest_NQR_line_MHz": 23.1}, "In3": {"Vzz_1e21_V_per_m2": -6.97, "asymmetry": 0.0, "Vzz_axis": "along c", "isotope": "115In", "quadrupole_coupling_size_MHz": 130, "highest_NQR_line_MHz": 21.7}, "In4": {"Vzz_1e21_V_per_m2": -4.31, "asymmetry": 0.23, "Vzz_axis": "along c (towards a neighbouring In)", "isotope": "115In", "quadrupole_coupling_size_MHz": 80.5, "highest_NQR_line_MHz": 13.4}, "In5": {"Vzz_1e21_V_per_m2": 2.34, "asymmetry": 0.37, "Vzz_axis": "along c (towards a neighbouring In)", "isotope": "115In", "quadrupole_coupling_size_MHz": 43.6, "highest_NQR_line_MHz": 7.19}}}, "ground_state": {"method": "r²SCAN", "program": "our DFT code", "energy_above_hull_meV_per_atom": 71, "magnetic_order": "none"}, "notes_on_the_results": {"notes": ["By Löwdin's projections, In1's p orbital along the axis of Vzz holds 0.79 electrons, and the two across it 0.70 each on average; In2's p orbital along the axis of Vzz holds 0.75 electrons, and the two across it 0.60 each on average; In3's p orbital along the axis of Vzz holds 0.74 electrons, and the two across it 0.60 each on average. These counts move charge from anions to cations, so they compare only between sites with like neighbours, and to about 0.03 electron. In our tests an imbalance of under 0.2 electron followed the gradient poorly.", "At Sr and Pd, a coarser mesh of k-points may change the gradient by up to a quarter, or by 0.04 × 10²¹ V/m² where it is small."]}, "run_times": {"this_property": ["Our DFT code, r²SCAN single point with electric field gradients, 2 runs (10 atoms): 18 s (726 k-points) and 23 s (1,440 k-points) on 16 vCPUs.", "Our DFT code, r²SCAN single point (10 atoms, 324 k-points): 43 s on 4 vCPUs (AMD EPYC).", "Together these used 14 vCPU-minutes."]}}